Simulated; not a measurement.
{"formula": "Ta2FePd9", "space_group": "P4/mmm", "property": "electric field gradients and quadrupole couplings", "method": {"name": "r²SCAN", "program": "our DFT code", "known_error": "In our tests on 74 crystals, none a known magnet or with a U, 83 quadrupole couplings lay typically 10% from the measured ones, but small ones can be far off, and in four salts with nearly degenerate d orbitals Fe's Mössbauer splittings were mostly 1.6 to 3 times too large."}, "notes": ["The gradients are for atoms at rest. Vzz is the tensor's principal value of largest size. A coupling is the size of eQVzz/h, for the isotope's tabulated quadrupole moment Q (Stone, IAEA, INDC(NDS)-0833, 2021). A site's number counts its element's sites in the structure's order.", "Spin–orbit coupling is left out, which can move the gradients at and beside Ta. In our tests it moved some heavy elements' by next to nothing, and Bi's in Bi₂Se₃ by over half.", "The remaining notes are on the crystal's structure and ground state.", "r²SCAN puts the magnetic metals Cr, Fe and Co too low in energy beside many of their compounds, so one that has been made can seem unstable, most of all where that element is among its competing phases.", "r²SCAN can give a metal moments that are too large, or that the real one lacks, and can choose the wrong order."], "caution": "Some of these results are doubtful; see the notes after them.", "values": {"sites": {"Ta": {"Vzz_1e21_V_per_m2": 0.95, "asymmetry": 0.28, "isotope": "181Ta", "quadrupole_coupling_size_MHz": 72.6, "highest_NQR_line_MHz": 15.4}, "Fe": {"Vzz_1e21_V_per_m2": 13.4, "asymmetry": 0.11}, "Pd1": {"Vzz_1e21_V_per_m2": -5.93, "asymmetry": 0.16, "Vzz_axis": "along c", "isotope": "105Pd", "quadrupole_coupling_size_MHz": 94.7, "highest_NQR_line_MHz": 28.3}, "Pd2": {"Vzz_1e21_V_per_m2": -7.3, "asymmetry": 0.11, "Vzz_axis": "at right angles to c", "isotope": "105Pd", "quadrupole_coupling_size_MHz": 116, "highest_NQR_line_MHz": 34.9}, "Pd3": {"Vzz_1e21_V_per_m2": -8.39, "asymmetry": 0.05, "Vzz_axis": "along c", "isotope": "105Pd", "quadrupole_coupling_size_MHz": 134, "highest_NQR_line_MHz": 40.2}, "Pd4": {"Vzz_1e21_V_per_m2": -8.39, "asymmetry": 0.16, "Vzz_axis": "at right angles to c", "isotope": "105Pd", "quadrupole_coupling_size_MHz": 134, "highest_NQR_line_MHz": 40.0}}}, "structure": {"cell": {"a": 3.919, "c": 11.729}, "sites": [["Ta", "2g", 0, 0, 0.3247], ["Fe", "1a", 0, 0, 0], ["Pd", "1c", 0.5, 0.5, 0], ["Pd", "2e", 0, 0.5, 0.5], ["Pd", "2h", 0.5, 0.5, 0.336], ["Pd", "4i", 0, 0.5, 0.169]], "relaxed_in": "r²SCAN", "starting_structure": "a calculated one from the Alexandria database"}, "ground_state": {"method": "r²SCAN", "program": "our DFT code", "energy_above_hull_meV_per_atom": 32, "magnetic_order": "antiferromagnetic"}, "notes_on_the_results": {"notes": ["By Löwdin's projections, Pd2's d orbitals hold 9.25 electrons, and dxy + dx²−y² − (dxz + dyz)/2 − dz² is −0.07, with z along the axis of Vzz; Pd3's d orbitals hold 9.24 electrons, and dxy + dx²−y² − (dxz + dyz)/2 − dz² is −0.10, with z along the axis of Vzz; Pd4's d orbitals hold 9.27 electrons, and dxy + dx²−y² − (dxz + dyz)/2 − dz² is −0.08, with z along the axis of Vzz. These counts move charge from anions to cations, so they compare only between sites with like neighbours, and to about 0.03 electron. A positive imbalance makes Vzz more positive, but uneven p orbitals, which aren't counted, often outweigh it.", "The gradient at Pd1, Pd2, Pd3 and Pd4 is what is left of large parts that cancel. In our repeats of gradients over 0.3 × 10²¹ V/m² that passed our other checks, our DFT code's and VASP's sizes differed by over a quarter at 3 of 36 sites of Pd and 12 of 55 of Pt.", "At Ta and Fe, a coarser mesh of k-points may change the gradient by up to a quarter, or by 0.04 × 10²¹ V/m² where it is small.", "The gradients are those of the magnetic state, whose order, uneven filling of the orbitals or slight distortion can give a site a gradient or an asymmetry that the structure's symmetry forbids. Where it makes a site's atoms differ, the largest is given. Vzz runs from −8.39 to −6.97 at Pd4. An NQR line leaves out the hyperfine field of that order, which would split it.", "The remaining notes are on the crystal's structure and ground state.", "In its magnetic order, a distortion strains the crystal by up to 0.4%, which is averaged out in the structure that is given."]}, "run_times": {"this_property": ["Our DFT code, r²SCAN single point with electric field gradients, 2 runs (24 atoms, spin-polarised): 2.4 min (270 k-points) and 6.3 min (528 k-points) on 16 vCPUs (Intel Xeon).", "Our DFT code, r²SCAN single point (24 atoms, 270 k-points, spin-polarised): 2.3 min on 16 vCPUs (AMD EPYC).", "Together these used 2.9 vCPU-hours."]}}